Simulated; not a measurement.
{"material": "amorphous Ge₄₁As₂₀Sn₈Te₃₁", "nominal_atomic_percent": {"As": 20.0, "Ge": 41.0, "Sn": 8.0, "Te": 31.0}, "how_its_cells_were_made": "A learned potential (a NEP) cooled 6 melts of about 100 atoms (starting temperature 1200 K) at 0.7 K/ps, under 0.3 GPa, and another, PET-MAD, annealed them. VASP, in r²SCAN+rVV10 without spin, then relaxed each glass's atoms and volume at 0 K. The melts were cooled under a load, which was chosen to bring six trial glasses near their measured densities. So fast a quench leaves more disorder than a real glass has, and the composition may really crystallise or unmix.", "cell": "Number 2 of 6. One cell's values scatter about the glass's.", "atoms_in_the_cell": {"As": 20, "Ge": 41, "Sn": 8, "Te": 31}, "structure": {"method": "A learned potential's quench, last relaxed in r²SCAN+rVV10 by our DFT code.", "cubic_cell_side_angstrom": 14.174, "positions_angstrom": {"As": [[1.3, 1.11, 7.01], [0.77, 7.15, 10.76], [0.28, 3.13, 13.83], [6.74, 3.63, 7.95], [8.25, 2.21, 6.62], [1.44, 8.03, 0.58], [11.18, 2.35, 3.71], [9.73, 4.28, 4.33], [13.2, 10.68, 10.43], [2.76, 1.88, 8.92], [5.8, 4.67, 4.52], [3.98, 3.2, 5.45], [11.42, 8.47, 1.44], [3.61, 13.97, 10.0], [7.64, 1.06, 10.4], [1.24, 0.2, 13.37], [3.37, 1.14, 14.14], [2.7, 10.8, 12.1], [13.73, 13.1, 10.51], [13.01, 10.86, 12.89]], "Ge": [[7.32, 12.93, 1.37], [14.06, 7.21, 13.0], [1.88, 13.06, 11.4], [13.23, 5.7, 3.76], [6.92, 5.65, 6.52], [13.78, 13.57, 4.61], [1.06, 10.47, 14.1], [11.58, 7.42, 9.59], [11.0, 12.75, 13.47], [2.58, 10.35, 5.06], [11.63, 1.88, 11.67], [1.22, 9.59, 10.56], [2.79, 3.46, 13.5], [13.87, 13.71, 8.1], [11.99, 6.05, 1.71], [12.1, 7.34, 5.18], [1.17, 12.77, 1.07], [13.49, 9.81, 1.93], [5.81, 13.2, 4.96], [4.82, 2.01, 7.45], [13.7, 2.89, 7.06], [9.8, 5.06, 1.99], [6.23, 11.46, 3.15], [12.07, 8.64, 13.25], [5.15, 10.07, 11.38], [3.12, 6.63, 11.23], [8.72, 14.11, 12.33], [9.58, 6.62, 6.19], [4.46, 8.11, 9.72], [8.21, 10.2, 11.54], [13.08, 5.18, 13.86], [11.44, 0.39, 5.15], [6.61, 0.42, 6.8], [13.24, 4.81, 8.79], [5.28, 7.36, 7.43], [9.87, 3.33, 0.27], [6.6, 5.25, 13.32], [8.09, 9.13, 9.26], [13.25, 3.36, 4.55], [3.52, 7.27, 13.6], [7.61, 2.98, 4.36]], "Sn": [[5.1, 1.13, 11.9], [2.47, 13.65, 3.35], [8.48, 1.03, 2.51], [8.24, 3.87, 10.2], [1.89, 6.36, 5.42], [4.83, 11.6, 8.8], [1.54, 5.45, 2.69], [10.1, 10.51, 3.55]], "Te": [[3.02, 4.78, 7.43], [12.84, 12.55, 2.22], [10.27, 8.97, 7.82], [0.94, 2.54, 2.86], [9.95, 8.01, 11.84], [13.82, 7.06, 7.22], [7.39, 2.63, 13.87], [6.62, 9.71, 7.16], [3.58, 12.68, 6.31], [4.32, 5.14, 0.81], [3.7, 10.96, 2.59], [7.11, 6.85, 10.21], [11.73, 1.52, 0.27], [6.34, 12.81, 13.03], [0.02, 2.69, 11.18], [9.24, 11.15, 0.74], [11.71, 1.14, 7.78], [9.19, 13.16, 4.73], [14.01, 9.19, 4.4], [5.58, 8.82, 13.76], [4.14, 8.08, 5.05], [10.03, 12.11, 10.94], [10.97, 4.55, 12.29], [7.98, 6.6, 1.09], [5.1, 0.86, 3.21], [2.44, 9.61, 8.3], [7.62, 13.18, 8.74], [3.89, 4.13, 11.14], [13.48, 11.68, 6.55], [7.47, 9.25, 3.58], [10.45, 5.06, 8.33]]}}, "density": {"method": "The volume that VASP's r²SCAN+rVV10 gave after the learned potential's quench.", "known_error": "It was about 4% under the measured density in 32 chalcogenide glasses and films.", "g_per_cm3": 5.47}, "thermal_conductivity": {"method": "Calculated by the harmonic theory of Allen and Feldman, in r²SCAN+rVV10 without spin, by our plane-wave PAW DFT code. That relaxed the cell's atoms again at its volume, to 0.003 eV/Å, and found its force constants by perturbation theory, at 300 eV and Γ. They were interpolated to 4×4×4 wavevectors. The long-ranged forces of the Born charges are left out in this cell, where the filled and empty levels at that k-point, which may be a defect's, lie within 0.5 eV, and the levels there are smeared by 0.05 eV. A mode's diffusivity sums its couplings to the others by the heat flux, and we gave that sum's delta function a Gaussian's standard deviation of 0.38 meV, which is four spacings of the lower half of the modes. The modes have Bose–Einstein statistics, and the structure is frozen at every temperature. Anharmonicity, the long free paths of sound waves, any electrons' heat and a film's interfaces are left out.", "known_error": "It usually reads low, and it failed its check on changes. For about 35 chalcogenide glasses and films at room temperature, it gave a median of about 0.75 of the measured value, and 0.6 to 1.15 for eight in ten. Most bulk selenides read about 0.7, as did Ge₂Sb₂Te₅, the best-measured film, while one laboratory's films and two Te-rich glasses mostly read high. It followed the changes among bulk Ge–Ga–Se glasses, but among like tellurides it did worse than assuming none. Other temperatures are unchecked, and many such glasses soften or crystallise below 600 K.", "at_300_k_w_per_m_k": 0.175, "along_x_y_and_z_at_300_k_w_per_m_k": [0.171, 0.187, 0.168], "by_temperature_w_per_m_k": {"100 K": 0.16, "150 K": 0.169, "200 K": 0.172, "250 K": 0.174, "300 K": 0.175, "400 K": 0.176, "500 K": 0.177, "600 K": 0.177}}, "run_times": ["r²SCAN+rVV10 relaxation, perturbation theory and Allen–Feldman sums in our DFT code (100 atoms): 823 s on 16 vCPUs (AMD EPYC)."]}